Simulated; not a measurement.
{"formula": "Mg2Pd5Sn", "space_group": "Pbam", "property": "band gap", "method": {"name": "HSE06, without phonons or spin–orbit coupling", "program": "dft", "known_error": "In our tests HSE06 closed several narrow gaps, of up to 0.3 eV, and an optical one of 0.75 eV. A zero can also be false where the real crystal has a lower symmetry."}, "values": {"band_gap_eV": 0.0, "band_gap_with_spin_orbit_eV": null}, "structure": {"cell": {"a": 5.553, "b": 10.952, "c": 4.158}, "sites": [["Mg", "4g", 0.1819, 0.1414, 0], ["Pd", "2b", 0, 0, 0.5], ["Pd", "4g", 0.2028, 0.3868, 0], ["Pd", "4h", 0.0632, 0.745, 0.5], ["Sn", "2d", 0, 0.5, 0.5]], "relaxed_in": "r²SCAN", "starting_structure": "a calculated one from the Alexandria database"}, "ground_state": {"method": "r²SCAN", "program": "dft", "energy_above_hull_meV_per_atom": 0, "band_gap_eV": 0.0, "band_gap_with_spin_orbit_eV": 0.0, "magnetic_order": "none"}, "notes_on_the_results": {"notes": ["HSE06 with spin–orbit coupling wasn't run, since so plain a metal would have no gap with it either."]}, "run_times": {"this_property": ["HSE06 single point with band energies (16 atoms, 64 k-points, bands at 6 k-points): 49 s on 16 vCPUs (AMD EPYC)."]}}